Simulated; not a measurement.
{"formula": "Ca3Au8Sn", "space_group": "R3m", "property": "Mössbauer parameters", "of": {"nucleus": "119Sn"}, "method": {"name": "r²SCAN", "program": "dft", "known_error": "In our tests its isomer shifts missed 27 measured ones by 0.12 mm/s on average, and its splittings were typically a quarter off, and too large for tin(II)."}, "notes": ["The parameters are for atoms at rest. Velocities are for the γ ray of 23.87 keV. The splitting has the sign of eQVzz, for the excited level's tabulated quadrupole moment Q of −132 mb (Stone, IAEA, INDC(NDS)-0833, 2021).", "The isomer shift is against CaSnO₃ or SnO₂, from the density at the nucleus by a straight line that is fitted to the measured shifts of 27 sites. How well it ranks similar crystals hasn't been tested.", "Spin–orbit coupling is left out, which can move the gradients at and beside Au and Sn. In our tests it moved some heavy elements' by next to nothing, and Bi's in Bi₂Se₃ by over half."], "structure": {"cell": {"a": 5.593, "c": 27.901}, "sites": [["Ca", "3a", 0, 0, 0], ["Ca", "3a", 0, 0, 0.129], ["Ca", "3a", 0, 0, 0.5147], ["Au", "3a", 0, 0, 0.3188], ["Au", "3a", 0, 0, 0.8186], ["Au", "9b", 0.1652, 0.8348, 0.404], ["Au", "9b", 0.1683, 0.8317, 0.9001], ["Sn", "3a", 0, 0, 0.6366]], "relaxed_in": "r²SCAN", "starting_structure": "a calculated one from the Alexandria database"}, "values": {"sites": {"Sn": {"isomer_shift_mm_per_s": 2.57, "quadrupole_splitting_mm_per_s": -0.08, "Vzz_1e21_V_per_m2": 1.0, "asymmetry": 0, "Vzz_axis": "along c (towards a neighbouring Ca)"}}}, "ground_state": {"method": "r²SCAN", "program": "dft", "energy_above_hull_meV_per_atom": 85, "magnetic_order": "none"}, "notes_on_the_results": {"notes": ["At Sn, a coarser mesh of k-points changes the quadrupole splitting by 0.02 mm/s.", "By Löwdin's projections, Sn's valence shell holds 1.70 s and 3.11 p electrons, of which the p orbital along the axis of Vzz holds 1.03 electrons, and the two across it 1.04 each on average. These counts move charge from anions to cations, so they compare only between sites with like neighbours, and to about 0.03 electron. In our tests an imbalance of under 0.2 electron followed the gradient poorly. In a few test crystals an s electron was worth about +3.6 mm/s of shift, and a p electron −0.4."]}, "run_times": {"this_property": ["r²SCAN single point with electric field gradients (12 atoms, 864 k-points): 27 s on 16 vCPUs (AMD EPYC).", "r²SCAN single point with electric field gradients (12 atoms, 392 k-points): 86 s on 4 vCPUs (Intel Xeon).", "r²SCAN single point (12 atoms, 392 k-points): 75 s on 4 vCPUs (Intel Xeon).", "Together these used 18 vCPU-minutes."]}}